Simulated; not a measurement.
{"formula": "InAlP2", "space_group": "I-42d", "property": "Seebeck coefficient against doping and temperature", "of": {"carriers": "holes"}, "method": {"name": "Boltzmann equation at a constant relaxation time, on r²SCAN's bands with spin–orbit coupling", "program": "The DFT code and BoltzTraP2 26.3.1"}, "notes": ["BoltzTraP2 interpolated the bands from 253 k-points that symmetry leaves distinct, and misses further points near the edges by about 1 meV.", "Each mass is that of one parabolic band with as many holes and the same conductivity or Seebeck coefficient.", "The values without an axis are for grains of all orientations side by side.", "While one sign of carrier conducts, the coefficient depends on how the relaxation time changes with energy, and not on its length. The second set of values has scattering in proportion to the density of states, which in doped crystals missed measurements by more, nearly always falling short, and sometimes had the wrong sign.", "Doping only moves the Fermi level in the static crystal's bands, which is crude at 10²¹ per cm³. Phonon drag and polarons are left out, and whether the crystal can be so doped or so heated isn't calculated.", "The remaining notes are on the crystal's structure and ground state.", "The gap in r²SCAN is typically 20 to 30% too narrow, by our tests."], "caution": "Some of these results are doubtful; see the notes after them.", "structure": {"cell": {"a": 5.691, "c": 11.327}, "sites": [["In", "4a", 0, 0, 0], ["Al", "4b", 0, 0, 0.5], ["P", "8d", 0.2773, 0.25, 0.125]], "relaxed_in": "r²SCAN", "starting_structure": "a calculated one from the Alexandria database"}, "values": {"net_doping_per_cm3": [1e+18, 1e+19, 1e+20, 1e+21], "seebeck_coefficient_microvolt_per_K": {"300 K": [548, 354, 180, 59], "600 K": [662, 464, 272, 109], "900 K": [720, 522, 326, 147]}, "seebeck_coefficient_with_scattering_by_density_of_states_microvolt_per_K": {"300 K": [435, 249, 111, 37], "600 K": [576, 380, 201, 71], "900 K": [647, 449, 259, 100]}, "seebeck_coefficient_by_axis_microvolt_per_K": {"a": {"300 K": [550, 355, 181, 60], "600 K": [663, 466, 274, 110], "900 K": [721, 523, 327, 147]}, "c": {"300 K": [546, 352, 179, 58], "600 K": [659, 461, 270, 107], "900 K": [717, 519, 324, 146]}}, "conductivity_over_relaxation_time_1e18_per_ohm_m_s": {"300 K": [0.043, 0.43, 4.3, 42], "600 K": [0.042, 0.42, 4.2, 42], "900 K": [0.042, 0.42, 4.2, 40]}, "conductivity_over_relaxation_time_by_axis_1e18_per_ohm_m_s": {"a": {"300 K": [0.042, 0.42, 4.2, 42], "600 K": [0.042, 0.42, 4.2, 41], "900 K": [0.041, 0.41, 4.1, 40]}, "c": {"300 K": [0.046, 0.46, 4.5, 43], "600 K": [0.044, 0.44, 4.4, 42], "900 K": [0.043, 0.43, 4.2, 41]}}, "fermi_level_below_the_valence_band_top_eV": {"300 K": [-0.08, -0.02, 0.05, 0.22], "600 K": [-0.24, -0.12, 0.01, 0.2], "900 K": [-0.43, -0.25, -0.06, 0.18]}, "conductivity_mass_in_electron_masses": {"300 K": [0.65, 0.65, 0.66, 0.67], "600 K": [0.66, 0.66, 0.67, 0.68], "900 K": [0.68, 0.68, 0.68, 0.7]}, "seebeck_mass_in_electron_masses": {"300 K": [1.5, 1.6, 1.7, 2.0], "600 K": [1.8, 1.8, 1.9, 2.0], "900 K": [1.9, 1.9, 1.9, 2.0]}, "highest_power_factor_over_relaxation_time_1e10_W_per_m_K2_s": {"300 K": 17, "600 K": 50, "900 K": 87}, "doping_at_that_power_factor_per_cm3": {"300 K": 4e+20, "600 K": 7e+20, "900 K": 1e+21}, "seebeck_coefficient_at_that_power_factor_microvolt_per_K": {"300 K": 104, "600 K": 128, "900 K": 147}, "gap_of_these_bands_eV": 1.98}, "ground_state": {"method": "r²SCAN", "program": "dft", "energy_above_hull_meV_per_atom": 0, "magnetic_order": "none"}, "notes_on_the_results": {"notes": ["The bands have a gap of 1.98 eV, against a gap of 2.00 eV without spin–orbit coupling.", "Within 0.3 eV of their top, the valence bands have maxima at Γ (one valley), at Γ (one valley, 0.02 eV lower) and at Γ (one valley, 0.09 eV lower).", "The highest power factor is sought among the dopings of 10¹⁷ to 10²¹ per cm³ that give the coefficient the carriers' own sign, and leave the Fermi level within 0.5 eV of the gap. At 900 K it is still rising at one of those limits."], "on_the_method": {"known_error": "In our only tests with gaps over 1 eV in r²SCAN, on three oxides and TiCoSb, whose gaps reach 2.2 eV, it fell short of all 14 measured coefficients, typically by a third."}}, "run_times": {"this_property": ["r²SCAN+SOC single point with band energies, 3 runs (8 atoms, 75 k-points): from 7 s (bands at 27 k-points) to 23 s (bands at 135 k-points) on 16 vCPUs (AMD EPYC), summing to 48 s.", "r²SCAN+SOC single point with band energies (8 atoms, 75 k-points, bands at 11 k-points): 13 s on 4 vCPUs (AMD EPYC).", "BoltzTraP2, band interpolation and Boltzmann transport (8 atoms, 24 bands, 253 irreducible k-points): 13 s on 4 vCPUs (AMD EPYC).", "BoltzTraP2, band interpolation and search for valleys (8 atoms, 24 bands, 253 irreducible k-points): 8 s on 4 vCPUs (AMD EPYC).", "Together these used 15 vCPU-minutes."]}}